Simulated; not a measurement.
{"material": "amorphous Y₀.₉Ba₀.₁O₀.₈₈N₀.₃₈ on 4H-SiC", "family": "amorphous insulators on GaN and silicon carbide", "design": {"channel": "4H-SiC", "host": "Y", "guest": "Ba", "share": 0.1, "nitrogen": 0.3}, "what": "one periodic stack of amorphous Y₀.₉Ba₀.₁O₀.₈₈N₀.₃₈ and 4H-SiC(0001), with two interfaces", "formula": "Ba4Y36C120H24N18O43Si120", "method": "Quenched from the melt with the learned potential PET-MAD, and partly relaxed in r²SCAN with the channel's inner planes held. The barriers use this stack's line-up, HSE06 edges for the channel, and dielectric-dependent PBE0 edges for the vibrating glass. The channel is two mirrored halves, whose backs are capped with hydrogen and face each other across a gap.", "check_against_measurements": {"summary": "Barriers for holes were compared with 18 photoemission values from three groups, mostly of simple oxides on GaN. A change of insulator within one group's values was 0.63 eV off, against 1.03 eV for predicting no change, but among the metal oxides alone it was hardly better than predicting no change. Barriers for electrons failed the same check (1.6 eV off, no better than no change), and oxynitrides, the interface's own dipole and the other properties are unchecked.", "properties": {"barrier for holes": {"bar": "missed, with an error in a change of 0.63 eV, where 0.5 was allowed and predicting no change gives 1.03", "least_change_taken_as_resolved": "0.65 eV"}}, "failed": {"barrier for electrons": "an error in a change of 1.63 eV, against a bar of 0.50 and 1.60 for predicting no change"}}, "known_limit": "Against 12 measured cases on GaN and SiC, ten of this method's conduction edges were within about 0.8 eV, as often high as low. MgO's was about 3 eV too low, and that of an oxide of Al and Ti 1.5 eV too high. So a change in the barrier for electrons between insulators was no better than predicting none.", "caveats": ["By our own rule, a cell is partly crystallised if its cations' strongest Bragg peak is over half a perfect crystal's. Glassy ones have 0.15 to 0.4 of it, and some lie between.", "The hybrid's gaps of these glasses can miss those of real films by about 2 eV either way. Silica's is 9.9 eV against a measured 8.9 (Afanas'ev and Stesmans, 2000), and MgO's barriers on GaN are 2.3 eV for holes and 0.1 for electrons, against a measured 1.2 and 2.8 (Supardan and colleagues, 2019)."], "quench_ps": 13.8, "partly_crystallised": false, "strongest_bragg_peak_of_the_cations": 0.226, "barriers_ev": {"electrons": -0.396, "holes": 0.543}, "r2scan_gap_at_one_k_point_ev": 0.83, "largest_force_left_ev_angstrom": 0.504, "structure_from_learned_potential": {"lattice_angstrom": [[9.228, 5.328, 0.0], [-9.228, 5.328, 0.0], [0.0, 0.0, 47.861]], "sites_fractional": [["Si", 0.0045, 0.5025, 0.5735], ["Si", 0.1621, 0.8375, 0.5738], ["Si", 0.9989, 0.0036, 0.5757], ["Si", 0.1618, 0.3359, 0.5747], ["Si", 0.334, 0.67, 0.5623], ["Si", 0.3304, 0.1673, 0.5643], ["Si", 0.4996, 0.5053, 0.5736], ["Si", 0.6643, 0.8365, 0.5742], ["Si", 0.4938, 0.0037, 0.5746], ["Si", 0.6648, 0.3327, 0.5743], ["Si", 0.8334, 0.6688, 0.5754], ["Si", 0.8273, 0.1718, 0.5763], ["C", 0.1667, 0.6721, 0.5592], ["C", 0.3281, 0.9994, 0.5586], ["C", 0.1644, 0.1708, 0.5598], ["C", 0.3311, 0.4997, 0.5596], ["C", 0.5003, 0.8386, 0.5592], ["C", 0.4994, 0.3371, 0.5603], ["C", 0.6656, 0.6687, 0.5604], ["C", 0.8316, 0.0038, 0.5615], ["C", 0.6617, 0.1675, 0.56], ["C", 0.8337, 0.5006, 0.561], ["C", 0.9974, 0.836, 0.5603], ["C", 0.9985, 0.3346, 0.5602], ["Si", 0.1651, 0.6674, 0.5191], ["Si", 0.3323, 0.9993, 0.5192], ["Si", 0.1646, 0.1666, 0.5197], ["Si", 0.3328, 0.4988, 0.5193], ["Si", 0.502, 0.8358, 0.5193], ["Si", 0.5014, 0.3347, 0.5196], ["Si", 0.6675, 0.6677, 0.5208], ["Si", 0.8331, 0.0005, 0.5215], ["Si", 0.6667, 0.1672, 0.5208], ["Si", 0.8333, 0.4995, 0.521], ["Si", 0.9987, 0.8338, 0.5209], ["Si", 0.9987, 0.3327, 0.5208], ["C", 0.1667, 0.5, 0.5069], ["C", 0.3333, 0.8333, 0.5069], ["C", 0.1667, 1.0, 0.5069], ["C", 0.3333, 0.3333, 0.5069], ["C", 0.5, 0.6667, 0.5069], ["C", 0.5, 0.1667, 0.5069], ["C", 0.6667, 0.5, 0.5069], ["C", 0.8333, 0.8333, 0.5069], ["C", 0.6667, 1.0, 0.5069], ["C", 0.8333, 0.3333, 0.5069], ["C", 0.0, 0.6667, 0.5069], ["C", 0.0, 0.1667, 0.5069], ["Si", 0.1667, 0.5, 0.4674], ["Si", 0.3333, 0.8333, 0.4674], ["Si", 0.1667, 1.0, 0.4674], ["Si", 0.3333, 0.3333, 0.4674], ["Si", 0.5, 0.6667, 0.4674], ["Si", 0.5, 0.1667, 0.4674], ["Si", 0.6667, 0.5, 0.4674], ["Si", 0.8333, 0.8333, 0.4674], ["Si", 0.6667, 1.0, 0.4674], ["Si", 0.8333, 0.3333, 0.4674], ["Si", 0.0, 0.6667, 0.4674], ["Si", 0.0, 0.1667, 0.4674], ["C", 0.1667, 0.6667, 0.4542], ["C", 0.3333, 0.0, 0.4542], ["C", 0.1667, 0.1667, 0.4542], ["C", 0.3333, 0.5, 0.4542], ["C", 0.5, 0.8333, 0.4542], ["C", 0.5, 0.3333, 0.4542], ["C", 0.6667, 0.6667, 0.4542], ["C", 0.8333, 0.0, 0.4542], ["C", 0.6667, 0.1667, 0.4542], ["C", 0.8333, 0.5, 0.4542], ["C", 0.0, 0.8333, 0.4542], ["C", 0.0, 0.3333, 0.4542], ["Si", 0.1667, 0.6667, 0.4147], ["Si", 0.3333, 0.0, 0.4147], ["Si", 0.1667, 0.1667, 0.4147], ["Si", 0.3333, 0.5, 0.4147], ["Si", 0.5, 0.8333, 0.4147], ["Si", 0.5, 0.3333, 0.4147], ["Si", 0.6667, 0.6667, 0.4147], ["Si", 0.8333, 0.0, 0.4147], ["Si", 0.6667, 0.1667, 0.4147], ["Si", 0.8333, 0.5, 0.4147], ["Si", 0.0, 0.8333, 0.4147], ["Si", 0.0, 0.3333, 0.4147], ["C", 1.0, 0.5, 0.4017], ["C", 0.1667, 0.8333, 0.4017], ["C", 0.0, 0.0, 0.4017], ["C", 0.1667, 0.3333, 0.4017], ["C", 0.3333, 0.6667, 0.4017], ["C", 0.3333, 0.1667, 0.4017], ["C", 0.5, 0.5, 0.4017], ["C", 0.6667, 0.8333, 0.4017], ["C", 0.5, 1.0, 0.4017], ["C", 0.6667, 0.3333, 0.4017], ["C", 0.8333, 0.6667, 0.4017], ["C", 0.8333, 0.1667, 0.4017], ["Si", 1.0, 0.5, 0.3621], ["Si", 0.1667, 0.8333, 0.3621], ["Si", 0.0, 0.0, 0.3621], ["Si", 0.1667, 0.3333, 0.3621], ["Si", 0.3333, 0.6667, 0.3621], ["Si", 0.3333, 0.1667, 0.3621], ["Si", 0.5, 0.5, 0.3621], ["Si", 0.6667, 0.8333, 0.3621], ["Si", 0.5, 1.0, 0.3621], ["Si", 0.6667, 0.3333, 0.3621], ["Si", 0.8333, 0.6667, 0.3621], ["Si", 0.8333, 0.1667, 0.3621], ["C", 0.1667, 0.6667, 0.349], ["C", 0.3333, 0.0, 0.349], ["C", 0.1667, 0.1667, 0.349], ["C", 0.3333, 0.5, 0.349], ["C", 0.5, 0.8333, 0.349], ["C", 0.5, 0.3333, 0.349], ["C", 0.6667, 0.6667, 0.349], ["C", 0.8333, 0.0, 0.349], ["C", 0.6667, 0.1667, 0.349], ["C", 0.8333, 0.5, 0.349], ["C", 0.0, 0.8333, 0.349], ["C", 0.0, 0.3333, 0.349], ["H", 0.1667, 0.6667, 0.3266], ["H", 0.3333, 0.0, 0.3266], ["H", 0.1667, 0.1667, 0.3266], ["H", 0.3333, 0.5, 0.3266], ["H", 0.5, 0.8333, 0.3266], ["H", 0.5, 0.3333, 0.3266], ["H", 0.6667, 0.6667, 0.3266], ["H", 0.8333, 0.0, 0.3266], ["H", 0.6667, 0.1667, 0.3266], ["H", 0.8333, 0.5, 0.3266], ["H", 0.0, 0.8333, 0.3266], ["H", 0.0, 0.3333, 0.3266], ["Si", 0.0043, 0.5102, 0.0009], ["Si", 0.1702, 0.8367, 0.0012], ["Si", 0.9987, 0.0008, 0.9975], ["Si", 0.1684, 0.3367, 0.9988], ["Si", 0.3321, 0.6702, 0.9997], ["Si", 0.3363, 0.1642, 0.9967], ["Si", 0.5004, 0.503, 0.9996], ["Si", 0.6683, 0.8388, 0.9995], ["Si", 0.5054, 0.0013, 0.001], ["Si", 0.6679, 0.3345, 0.0082], ["Si", 0.8281, 0.6663, 0.9985], ["Si", 0.8383, 0.1842, 0.9985], ["C", 0.1694, 0.6713, 0.0145], ["C", 0.3377, 0.0032, 0.0132], ["C", 0.1689, 0.1678, 0.0112], ["C", 0.3341, 0.5022, 0.0125], ["C", 0.5011, 0.8336, 0.0136], ["C", 0.4996, 0.3349, 0.0125], ["C", 0.6662, 0.6699, 0.0127], ["C", 0.8349, 0.0084, 0.0114], ["C", 0.6684, 0.1689, 0.0147], ["C", 0.8335, 0.5033, 0.0137], ["C", 0.9978, 0.8332, 0.0121], ["C", 0.0057, 0.3421, 0.0131], ["Si", 0.1677, 0.6674, 0.0531], ["Si", 0.3337, 0.0006, 0.0524], ["Si", 0.1667, 0.1663, 0.0514], ["Si", 0.3332, 0.5005, 0.0522], ["Si", 0.4999, 0.8328, 0.0527], ["Si", 0.4985, 0.3331, 0.053], ["Si", 0.6667, 0.6679, 0.0523], ["Si", 0.8341, 0.0018, 0.0516], ["Si", 0.6671, 0.166, 0.0538], ["Si", 0.8342, 0.5015, 0.0535], ["Si", 0.9992, 0.8337, 0.0519], ["Si", 0.0016, 0.3345, 0.0524], ["C", 0.1667, 0.5, 0.0656], ["C", 0.3333, 0.8333, 0.0656], ["C", 0.1667, 1.0, 0.0656], ["C", 0.3333, 0.3333, 0.0656], ["C", 0.5, 0.6667, 0.0656], ["C", 0.5, 0.1667, 0.0656], ["C", 0.6667, 0.5, 0.0656], ["C", 0.8333, 0.8333, 0.0656], ["C", 0.6667, 1.0, 0.0656], ["C", 0.8333, 0.3333, 0.0656], ["C", 0.0, 0.6667, 0.0656], ["C", 0.0, 0.1667, 0.0656], ["Si", 0.1667, 0.5, 0.1052], ["Si", 0.3333, 0.8333, 0.1052], ["Si", 0.1667, 1.0, 0.1052], ["Si", 0.3333, 0.3333, 0.1052], ["Si", 0.5, 0.6667, 0.1052], ["Si", 0.5, 0.1667, 0.1052], ["Si", 0.6667, 0.5, 0.1052], ["Si", 0.8333, 0.8333, 0.1052], ["Si", 0.6667, 1.0, 0.1052], ["Si", 0.8333, 0.3333, 0.1052], ["Si", 0.0, 0.6667, 0.1052], ["Si", 0.0, 0.1667, 0.1052], ["C", 0.1667, 0.6667, 0.1184], ["C", 0.3333, 0.0, 0.1184], ["C", 0.1667, 0.1667, 0.1184], ["C", 0.3333, 0.5, 0.1184], ["C", 0.5, 0.8333, 0.1184], ["C", 0.5, 0.3333, 0.1184], ["C", 0.6667, 0.6667, 0.1184], ["C", 0.8333, 0.0, 0.1184], ["C", 0.6667, 0.1667, 0.1184], ["C", 0.8333, 0.5, 0.1184], ["C", 0.0, 0.8333, 0.1184], ["C", 0.0, 0.3333, 0.1184], ["Si", 0.1667, 0.6667, 0.1578], ["Si", 0.3333, 0.0, 0.1578], ["Si", 0.1667, 0.1667, 0.1578], ["Si", 0.3333, 0.5, 0.1578], ["Si", 0.5, 0.8333, 0.1578], ["Si", 0.5, 0.3333, 0.1578], ["Si", 0.6667, 0.6667, 0.1578], ["Si", 0.8333, 0.0, 0.1578], ["Si", 0.6667, 0.1667, 0.1578], ["Si", 0.8333, 0.5, 0.1578], ["Si", 0.0, 0.8333, 0.1578], ["Si", 0.0, 0.3333, 0.1578], ["C", 1.0, 0.5, 0.1709], ["C", 0.1667, 0.8333, 0.1709], ["C", 0.0, 0.0, 0.1709], ["C", 0.1667, 0.3333, 0.1709], ["C", 0.3333, 0.6667, 0.1709], ["C", 0.3333, 0.1667, 0.1709], ["C", 0.5, 0.5, 0.1709], ["C", 0.6667, 0.8333, 0.1709], ["C", 0.5, 1.0, 0.1709], ["C", 0.6667, 0.3333, 0.1709], ["C", 0.8333, 0.6667, 0.1709], ["C", 0.8333, 0.1667, 0.1709], ["Si", 1.0, 0.5, 0.2104], ["Si", 0.1667, 0.8333, 0.2104], ["Si", 0.0, 0.0, 0.2104], ["Si", 0.1667, 0.3333, 0.2104], ["Si", 0.3333, 0.6667, 0.2104], ["Si", 0.3333, 0.1667, 0.2104], ["Si", 0.5, 0.5, 0.2104], ["Si", 0.6667, 0.8333, 0.2104], ["Si", 0.5, 1.0, 0.2104], ["Si", 0.6667, 0.3333, 0.2104], ["Si", 0.8333, 0.6667, 0.2104], ["Si", 0.8333, 0.1667, 0.2104], ["C", 0.1667, 0.6667, 0.2236], ["C", 0.3333, 0.0, 0.2236], ["C", 0.1667, 0.1667, 0.2236], ["C", 0.3333, 0.5, 0.2236], ["C", 0.5, 0.8333, 0.2236], ["C", 0.5, 0.3333, 0.2236], ["C", 0.6667, 0.6667, 0.2236], ["C", 0.8333, 0.0, 0.2236], ["C", 0.6667, 0.1667, 0.2236], ["C", 0.8333, 0.5, 0.2236], ["C", 0.0, 0.8333, 0.2236], ["C", 0.0, 0.3333, 0.2236], ["H", 0.1667, 0.6667, 0.246], ["H", 0.3333, 0.0, 0.246], ["H", 0.1667, 0.1667, 0.246], ["H", 0.3333, 0.5, 0.246], ["H", 0.5, 0.8333, 0.246], ["H", 0.5, 0.3333, 0.246], ["H", 0.6667, 0.6667, 0.246], ["H", 0.8333, 0.0, 0.246], ["H", 0.6667, 0.1667, 0.246], ["H", 0.8333, 0.5, 0.246], ["H", 0.0, 0.8333, 0.246], ["H", 0.0, 0.3333, 0.246], ["Y", 0.0642, 0.7408, 0.6977], ["O", 0.1807, 0.8378, 0.9674], ["Y", 0.1687, 0.1688, 0.9375], ["N", 0.1341, 0.4616, 0.8569], ["O", 0.0345, 0.5256, 0.607], ["O", 0.2081, 0.9975, 0.7868], ["Y", 0.6077, 0.8468, 0.7692], ["O", 0.8646, 0.6272, 0.7854], ["O", 0.0959, 0.1025, 0.8502], ["N", 0.8486, 0.6317, 0.6714], ["O", 0.9919, 0.5513, 0.9111], ["O", 0.1599, 0.8326, 0.6076], ["O", 0.5313, 0.0057, 0.9677], ["O", 0.5004, 0.978, 0.7895], ["O", 0.5586, 0.0291, 0.912], ["Y", 0.4042, 0.4282, 0.7435], ["Y", 0.4276, 0.7574, 0.6973], ["N", 0.7453, 0.0663, 0.8495], ["O", 0.1424, 0.2777, 0.6724], ["O", 0.6519, 0.3344, 0.6086], ["Y", 0.4, 0.0751, 0.7544], ["O", 0.5015, 0.4983, 0.9654], ["N", 0.8673, 0.9815, 0.6757], ["O", 0.9949, 0.9955, 0.9634], ["O", 0.4934, 0.3038, 0.7778], ["Y", 0.2611, 0.0784, 0.8741], ["O", 0.539, 0.2664, 0.6668], ["Ba", 0.5795, 0.3592, 0.9338], ["O", 0.1722, 0.9663, 0.674], ["N", 0.2903, 0.8628, 0.7282], ["Ba", 0.8654, 0.8688, 0.8352], ["N", 0.8335, 0.6659, 0.6109], ["Y", 0.9818, 0.8547, 0.7678], ["O", 0.8216, 0.3133, 0.7931], ["O", 0.8134, 0.6477, 0.9649], ["N", 0.5026, 0.6854, 0.8954], ["Y", 0.288, 0.5199, 0.8092], ["Y", 0.2792, 0.872, 0.8152], ["Y", 0.076, 0.0881, 0.7011], ["O", 0.8475, 0.317, 0.6737], ["N", 0.329, 0.2734, 0.9012], ["Y", 0.5483, 0.8996, 0.8762], ["O", 0.9746, 0.5373, 0.7277], ["O", 0.183, 0.6386, 0.6778], ["N", 0.463, 0.9891, 0.6085], ["O", 0.5431, 0.6637, 0.6737], ["O", 0.6654, 0.839, 0.9648], ["O", 0.9566, 0.1873, 0.9125], ["Y", 0.6382, 0.1438, 0.8196], ["O", 0.0514, 0.739, 0.8405], ["N", 0.8207, 0.191, 0.6111], ["Y", 0.1416, 0.6812, 0.8763], ["O", 0.1643, 0.3398, 0.9641], ["Y", 0.7461, 0.7594, 0.7004], ["Y", 0.8542, 0.4838, 0.6317], ["N", 0.5253, 0.9745, 0.6755], ["Y", 0.3492, 0.4656, 0.8752], ["Y", 0.621, 0.1324, 0.6364], ["O", 0.4129, 0.1167, 0.8358], ["Y", 0.0052, 0.7204, 0.9386], ["Y", 0.7396, 0.0725, 0.7003], ["Y", 0.7365, 0.0408, 0.9386], ["Y", 0.489, 0.6628, 0.9412], ["Ba", 0.3193, 0.7333, 0.6287], ["O", 0.2747, 0.5241, 0.7251], ["Y", 0.0741, 0.4137, 0.695], ["O", 0.329, 0.6727, 0.9657], ["N", 0.0217, 0.0235, 0.6106], ["Y", 0.3963, 0.0674, 0.6913], ["O", 0.9697, 0.2068, 0.7266], ["O", 0.6352, 0.5127, 0.7288], ["Y", 0.65, 0.6717, 0.6341], ["O", 0.3955, 0.4261, 0.8338], ["O", 0.1683, 0.3377, 0.6084], ["N", 0.3508, 0.1636, 0.9613], ["N", 0.1745, 0.8916, 0.9061], ["Y", 0.0136, 0.3906, 0.9382], ["O", 0.4883, 0.5015, 0.6076], ["Y", 0.958, 0.1985, 0.7717], ["Y", 0.1915, 0.6455, 0.749], ["Y", 0.9723, 0.1637, 0.637], ["Y", 0.714, 0.408, 0.6942], ["Y", 0.3171, 0.2258, 0.8095], ["Y", 0.9703, 0.5454, 0.8136], ["O", 0.6376, 0.8241, 0.6077], ["O", 0.6203, 0.2215, 0.7291], ["O", 0.4562, 0.6155, 0.7765], ["Y", 0.0138, 0.8555, 0.6363], ["O", 0.1884, 0.3148, 0.7852], ["O", 0.9687, 0.8591, 0.7238], ["Ba", 0.3354, 0.2643, 0.6343], ["O", 0.3097, 0.1886, 0.7262], ["N", 0.1806, 0.6485, 0.7953], ["N", 0.8569, 0.9622, 0.7829], ["N", 0.8338, 0.2245, 0.9644], ["Y", 0.9793, 0.218, 0.8661], ["O", 0.0063, 0.5396, 0.9678], ["Y", 0.7208, 0.4207, 0.7604], ["N", 0.6304, 0.8607, 0.7249], ["O", 0.3502, 0.8307, 0.855], ["Y", 0.3589, 0.9755, 0.9387]]}, "structure_after_r2scan": {"lattice_angstrom": [[9.228, 5.328, 0.0], [-9.228, 5.328, 0.0], [0.0, 0.0, 47.861]], "sites_fractional": [["Si", 0.0047, 0.5004, 0.5733], ["Si", 0.163, 0.8353, 0.573], ["Si", 0.999, 0.0004, 0.5747], ["Si", 0.1661, 0.3348, 0.5741], ["Si", 0.3342, 0.669, 0.5624], ["Si", 0.33, 0.1667, 0.5653], ["Si", 0.5024, 0.5102, 0.5745], ["Si", 0.6658, 0.8396, 0.5731], ["Si", 0.4921, 0.0, 0.5743], ["Si", 0.6607, 0.3277, 0.5744], ["Si", 0.833, 0.6684, 0.5761], ["Si", 0.8309, 0.1711, 0.5756], ["C", 0.1666, 0.6699, 0.5587], ["C", 0.3286, 1.0, 0.5586], ["C", 0.1644, 0.1689, 0.5594], ["C", 0.3329, 0.5, 0.5595], ["C", 0.4995, 0.8369, 0.5585], ["C", 0.4984, 0.3378, 0.5608], ["C", 0.668, 0.6709, 0.5605], ["C", 0.8334, 0.0039, 0.5605], ["C", 0.662, 0.1655, 0.56], ["C", 0.8322, 0.4987, 0.5617], ["C", 0.9972, 0.833, 0.5601], ["C", 0.0014, 0.3344, 0.56], ["Si", 0.1652, 0.6669, 0.519], ["Si", 0.3324, 0.9997, 0.5193], ["Si", 0.1648, 0.1662, 0.5197], ["Si", 0.3332, 0.499, 0.5193], ["Si", 0.5015, 0.8353, 0.5191], ["Si", 0.5009, 0.3347, 0.52], ["Si", 0.6681, 0.668, 0.5209], ["Si", 0.8336, 0.0005, 0.5211], ["Si", 0.6665, 0.1667, 0.5209], ["Si", 0.8329, 0.499, 0.5214], ["Si", 0.9985, 0.8331, 0.5208], ["Si", 0.9993, 0.3327, 0.5208], ["C", 0.1667, 0.5, 0.5069], ["C", 0.3333, 0.8333, 0.5069], ["C", 0.1667, 1.0, 0.5069], ["C", 0.3333, 0.3333, 0.5069], ["C", 0.5, 0.6667, 0.5069], ["C", 0.5, 0.1667, 0.5069], ["C", 0.6667, 0.5, 0.5069], ["C", 0.8333, 0.8333, 0.5069], ["C", 0.6667, 1.0, 0.5069], ["C", 0.8333, 0.3333, 0.5069], ["C", 0.0, 0.6667, 0.5069], ["C", 0.0, 0.1667, 0.5069], ["Si", 0.1667, 0.5, 0.4674], ["Si", 0.3333, 0.8333, 0.4674], ["Si", 0.1667, 1.0, 0.4674], ["Si", 0.3333, 0.3333, 0.4674], ["Si", 0.5, 0.6667, 0.4674], ["Si", 0.5, 0.1667, 0.4674], ["Si", 0.6667, 0.5, 0.4674], ["Si", 0.8333, 0.8333, 0.4674], ["Si", 0.6667, 1.0, 0.4674], ["Si", 0.8333, 0.3333, 0.4674], ["Si", 0.0, 0.6667, 0.4674], ["Si", 0.0, 0.1667, 0.4674], ["C", 0.1667, 0.6667, 0.4542], ["C", 0.3333, 0.0, 0.4542], ["C", 0.1667, 0.1667, 0.4542], ["C", 0.3333, 0.5, 0.4542], ["C", 0.5, 0.8333, 0.4542], ["C", 0.5, 0.3333, 0.4542], ["C", 0.6667, 0.6667, 0.4542], ["C", 0.8333, 0.0, 0.4542], ["C", 0.6667, 0.1667, 0.4542], ["C", 0.8333, 0.5, 0.4542], ["C", 0.0, 0.8333, 0.4542], ["C", 0.0, 0.3333, 0.4542], ["Si", 0.1667, 0.6667, 0.4147], ["Si", 0.3333, 0.0, 0.4147], ["Si", 0.1667, 0.1667, 0.4147], ["Si", 0.3333, 0.5, 0.4147], ["Si", 0.5, 0.8333, 0.4147], ["Si", 0.5, 0.3333, 0.4147], ["Si", 0.6667, 0.6667, 0.4147], ["Si", 0.8333, 0.0, 0.4147], ["Si", 0.6667, 0.1667, 0.4147], ["Si", 0.8333, 0.5, 0.4147], ["Si", 0.0, 0.8333, 0.4147], ["Si", 0.0, 0.3333, 0.4147], ["C", 1.0, 0.5, 0.4017], ["C", 0.1667, 0.8333, 0.4017], ["C", 0.0, 0.0, 0.4017], ["C", 0.1667, 0.3333, 0.4017], ["C", 0.3333, 0.6667, 0.4017], ["C", 0.3333, 0.1667, 0.4017], ["C", 0.5, 0.5, 0.4017], ["C", 0.6667, 0.8333, 0.4017], ["C", 0.5, 1.0, 0.4017], ["C", 0.6667, 0.3333, 0.4017], ["C", 0.8333, 0.6667, 0.4017], ["C", 0.8333, 0.1667, 0.4017], ["Si", 1.0, 0.5, 0.3621], ["Si", 0.1667, 0.8333, 0.3621], ["Si", 0.0, 0.0, 0.3621], ["Si", 0.1667, 0.3333, 0.3621], ["Si", 0.3333, 0.6667, 0.3621], ["Si", 0.3333, 0.1667, 0.3621], ["Si", 0.5, 0.5, 0.3621], ["Si", 0.6667, 0.8333, 0.3621], ["Si", 0.5, 1.0, 0.3621], ["Si", 0.6667, 0.3333, 0.3621], ["Si", 0.8333, 0.6667, 0.3621], ["Si", 0.8333, 0.1667, 0.3621], ["C", 0.1667, 0.6667, 0.349], ["C", 0.3333, 0.0, 0.349], ["C", 0.1667, 0.1667, 0.349], ["C", 0.3333, 0.5, 0.349], ["C", 0.5, 0.8333, 0.349], ["C", 0.5, 0.3333, 0.349], ["C", 0.6667, 0.6667, 0.349], ["C", 0.8333, 0.0, 0.349], ["C", 0.6667, 0.1667, 0.349], ["C", 0.8333, 0.5, 0.349], ["C", 0.0, 0.8333, 0.349], ["C", 0.0, 0.3333, 0.349], ["H", 0.1667, 0.6667, 0.3266], ["H", 0.3333, 0.0, 0.3266], ["H", 0.1667, 0.1667, 0.3266], ["H", 0.3333, 0.5, 0.3266], ["H", 0.5, 0.8333, 0.3266], ["H", 0.5, 0.3333, 0.3266], ["H", 0.6667, 0.6667, 0.3266], ["H", 0.8333, 0.0, 0.3266], ["H", 0.6667, 0.1667, 0.3266], ["H", 0.8333, 0.5, 0.3266], ["H", 0.0, 0.8333, 0.3266], ["H", 0.0, 0.3333, 0.3266], ["Si", 0.0048, 0.5045, 0.0005], ["Si", 0.1663, 0.8336, 0.0008], ["Si", 0.9951, 0.9986, 0.9978], ["Si", 0.1695, 0.3342, 0.9983], ["Si", 0.332, 0.6714, 0.9993], ["Si", 0.3362, 0.1589, 0.9966], ["Si", 0.5001, 0.5016, 0.9994], ["Si", 0.6663, 0.8321, 0.0004], ["Si", 0.5065, 0.0005, 0.0012], ["Si", 0.6684, 0.3334, 0.0082], ["Si", 0.83, 0.6647, 0.9981], ["Si", 0.8358, 0.1781, 0.9984], ["C", 0.1674, 0.6688, 0.0139], ["C", 0.3361, 0.9984, 0.0132], ["C", 0.1684, 0.1653, 0.0108], ["C", 0.3336, 0.5019, 0.0119], ["C", 0.5008, 0.8319, 0.0138], ["C", 0.4992, 0.3327, 0.0121], ["C", 0.6669, 0.6656, 0.0129], ["C", 0.8321, 0.004, 0.0119], ["C", 0.6688, 0.1683, 0.0148], ["C", 0.8354, 0.5017, 0.0132], ["C", 0.997, 0.8328, 0.012], ["C", 0.005, 0.3373, 0.0127], ["Si", 0.1675, 0.6669, 0.0528], ["Si", 0.3332, 0.9994, 0.0523], ["Si", 0.1666, 0.1657, 0.0512], ["Si", 0.3331, 0.5008, 0.0519], ["Si", 0.4994, 0.8323, 0.0527], ["Si", 0.4988, 0.3327, 0.0529], ["Si", 0.6669, 0.6669, 0.0523], ["Si", 0.8336, 0.0012, 0.0518], ["Si", 0.6671, 0.1661, 0.0539], ["Si", 0.8344, 0.5011, 0.0533], ["Si", 0.9989, 0.8335, 0.0518], ["Si", 0.0016, 0.3337, 0.0522], ["C", 0.1667, 0.5, 0.0656], ["C", 0.3333, 0.8333, 0.0656], ["C", 0.1667, 1.0, 0.0656], ["C", 0.3333, 0.3333, 0.0656], ["C", 0.5, 0.6667, 0.0656], ["C", 0.5, 0.1667, 0.0656], ["C", 0.6667, 0.5, 0.0656], ["C", 0.8333, 0.8333, 0.0656], ["C", 0.6667, 1.0, 0.0656], ["C", 0.8333, 0.3333, 0.0656], ["C", 0.0, 0.6667, 0.0656], ["C", 0.0, 0.1667, 0.0656], ["Si", 0.1667, 0.5, 0.1052], ["Si", 0.3333, 0.8333, 0.1052], ["Si", 0.1667, 1.0, 0.1052], ["Si", 0.3333, 0.3333, 0.1052], ["Si", 0.5, 0.6667, 0.1052], ["Si", 0.5, 0.1667, 0.1052], ["Si", 0.6667, 0.5, 0.1052], ["Si", 0.8333, 0.8333, 0.1052], ["Si", 0.6667, 1.0, 0.1052], ["Si", 0.8333, 0.3333, 0.1052], ["Si", 0.0, 0.6667, 0.1052], ["Si", 0.0, 0.1667, 0.1052], ["C", 0.1667, 0.6667, 0.1184], ["C", 0.3333, 0.0, 0.1184], ["C", 0.1667, 0.1667, 0.1184], ["C", 0.3333, 0.5, 0.1184], ["C", 0.5, 0.8333, 0.1184], ["C", 0.5, 0.3333, 0.1184], ["C", 0.6667, 0.6667, 0.1184], ["C", 0.8333, 0.0, 0.1184], ["C", 0.6667, 0.1667, 0.1184], ["C", 0.8333, 0.5, 0.1184], ["C", 0.0, 0.8333, 0.1184], ["C", 0.0, 0.3333, 0.1184], ["Si", 0.1667, 0.6667, 0.1578], ["Si", 0.3333, 0.0, 0.1578], ["Si", 0.1667, 0.1667, 0.1578], ["Si", 0.3333, 0.5, 0.1578], ["Si", 0.5, 0.8333, 0.1578], ["Si", 0.5, 0.3333, 0.1578], ["Si", 0.6667, 0.6667, 0.1578], ["Si", 0.8333, 0.0, 0.1578], ["Si", 0.6667, 0.1667, 0.1578], ["Si", 0.8333, 0.5, 0.1578], ["Si", 0.0, 0.8333, 0.1578], ["Si", 0.0, 0.3333, 0.1578], ["C", 1.0, 0.5, 0.1709], ["C", 0.1667, 0.8333, 0.1709], ["C", 0.0, 0.0, 0.1709], ["C", 0.1667, 0.3333, 0.1709], ["C", 0.3333, 0.6667, 0.1709], ["C", 0.3333, 0.1667, 0.1709], ["C", 0.5, 0.5, 0.1709], ["C", 0.6667, 0.8333, 0.1709], ["C", 0.5, 1.0, 0.1709], ["C", 0.6667, 0.3333, 0.1709], ["C", 0.8333, 0.6667, 0.1709], ["C", 0.8333, 0.1667, 0.1709], ["Si", 1.0, 0.5, 0.2104], ["Si", 0.1667, 0.8333, 0.2104], ["Si", 0.0, 0.0, 0.2104], ["Si", 0.1667, 0.3333, 0.2104], ["Si", 0.3333, 0.6667, 0.2104], ["Si", 0.3333, 0.1667, 0.2104], ["Si", 0.5, 0.5, 0.2104], ["Si", 0.6667, 0.8333, 0.2104], ["Si", 0.5, 1.0, 0.2104], ["Si", 0.6667, 0.3333, 0.2104], ["Si", 0.8333, 0.6667, 0.2104], ["Si", 0.8333, 0.1667, 0.2104], ["C", 0.1667, 0.6667, 0.2236], ["C", 0.3333, 0.0, 0.2236], ["C", 0.1667, 0.1667, 0.2236], ["C", 0.3333, 0.5, 0.2236], ["C", 0.5, 0.8333, 0.2236], ["C", 0.5, 0.3333, 0.2236], ["C", 0.6667, 0.6667, 0.2236], ["C", 0.8333, 0.0, 0.2236], ["C", 0.6667, 0.1667, 0.2236], ["C", 0.8333, 0.5, 0.2236], ["C", 0.0, 0.8333, 0.2236], ["C", 0.0, 0.3333, 0.2236], ["H", 0.1667, 0.6667, 0.246], ["H", 0.3333, 0.0, 0.246], ["H", 0.1667, 0.1667, 0.246], ["H", 0.3333, 0.5, 0.246], ["H", 0.5, 0.8333, 0.246], ["H", 0.5, 0.3333, 0.246], ["H", 0.6667, 0.6667, 0.246], ["H", 0.8333, 0.0, 0.246], ["H", 0.6667, 0.1667, 0.246], ["H", 0.8333, 0.5, 0.246], ["H", 0.0, 0.8333, 0.246], ["H", 0.0, 0.3333, 0.246], ["Y", 0.0741, 0.6688, 0.6969], ["O", 0.1665, 0.83, 0.9667], ["Y", 0.1705, 0.1518, 0.9387], ["N", 0.1251, 0.3981, 0.8549], ["O", 0.0328, 0.5195, 0.6068], ["O", 0.1997, 0.9246, 0.7859], ["Y", 0.604, 0.7776, 0.7668], ["O", 0.8517, 0.5538, 0.7856], ["O", 0.0952, 0.0443, 0.8483], ["N", 0.854, 0.5466, 0.6748], ["O", 0.9795, 0.5087, 0.9092], ["O", 0.1596, 0.8223, 0.6065], ["O", 0.5368, 0.009, 0.9682], ["O", 0.4968, 0.9085, 0.7886], ["O", 0.5482, 0.9249, 0.9156], ["Y", 0.3978, 0.3499, 0.7432], ["Y", 0.4305, 0.6801, 0.6948], ["N", 0.7434, 0.9993, 0.85], ["O", 0.1465, 0.2086, 0.6727], ["O", 0.6414, 0.32, 0.6086], ["Y", 0.3936, 0.0014, 0.7538], ["O", 0.4987, 0.4978, 0.9652], ["N", 0.8612, 0.8814, 0.6713], ["O", 0.9808, 0.996, 0.9636], ["O", 0.4746, 0.2328, 0.7776], ["Y", 0.2575, 0.0227, 0.8742], ["O", 0.5539, 0.203, 0.6685], ["Ba", 0.5673, 0.3486, 0.9349], ["O", 0.178, 0.894, 0.6741], ["N", 0.306, 0.7959, 0.7267], ["Ba", 0.8642, 0.8125, 0.8338], ["N", 0.8317, 0.6658, 0.6121], ["Y", 0.9739, 0.7777, 0.7674], ["O", 0.8061, 0.2421, 0.7943], ["O", 0.8222, 0.6446, 0.9643], ["N", 0.4984, 0.6155, 0.8954], ["Y", 0.2743, 0.4499, 0.8091], ["Y", 0.2729, 0.8002, 0.8144], ["Y", 0.0822, 0.0138, 0.7004], ["O", 0.8524, 0.222, 0.6768], ["N", 0.318, 0.2175, 0.9001], ["Y", 0.5459, 0.8274, 0.8761], ["O", 0.0024, 0.4674, 0.7265], ["O", 0.1936, 0.5676, 0.6763], ["N", 0.4577, 0.9766, 0.608], ["O", 0.5438, 0.5814, 0.6714], ["O", 0.6627, 0.8215, 0.966], ["O", 0.9636, 0.1567, 0.9126], ["Y", 0.6281, 0.0691, 0.8202], ["O", 0.0515, 0.6779, 0.8394], ["N", 0.8326, 0.189, 0.6105], ["Y", 0.1411, 0.6256, 0.8756], ["O", 0.1706, 0.3348, 0.9633], ["Y", 0.7447, 0.6626, 0.7006], ["Y", 0.842, 0.4728, 0.6298], ["N", 0.5313, 0.8982, 0.6715], ["Y", 0.3429, 0.405, 0.8744], ["Y", 0.6295, 0.0895, 0.6354], ["O", 0.4027, 0.0453, 0.8357], ["Y", 0.0037, 0.6831, 0.9372], ["Y", 0.7502, 0.9848, 0.6957], ["Y", 0.7591, 0.0151, 0.9401], ["Y", 0.4861, 0.6601, 0.9403], ["Ba", 0.3072, 0.7099, 0.6271], ["O", 0.2847, 0.4502, 0.7226], ["Y", 0.0794, 0.3441, 0.6969], ["O", 0.3313, 0.6852, 0.9649], ["N", 0.0177, 0.0128, 0.6096], ["Y", 0.4046, 0.9954, 0.6897], ["O", 0.9704, 0.1205, 0.7255], ["O", 0.6327, 0.4396, 0.7292], ["Y", 0.6753, 0.717, 0.6357], ["O", 0.3839, 0.3563, 0.8329], ["O", 0.1819, 0.336, 0.6079], ["N", 0.3504, 0.1492, 0.9614], ["N", 0.1868, 0.8354, 0.9042], ["Y", 0.0082, 0.3622, 0.9377], ["O", 0.5009, 0.5259, 0.6082], ["Y", 0.949, 0.1234, 0.7701], ["Y", 0.2178, 0.5812, 0.749], ["Y", 0.0015, 0.1747, 0.6339], ["Y", 0.7339, 0.3268, 0.6962], ["Y", 0.2972, 0.1498, 0.8096], ["Y", 0.9627, 0.4769, 0.8135], ["O", 0.6428, 0.8441, 0.6065], ["O", 0.6159, 0.1517, 0.7319], ["O", 0.4299, 0.5521, 0.7741], ["Y", 0.0235, 0.8526, 0.6361], ["O", 0.1769, 0.2437, 0.7843], ["O", 0.9707, 0.7827, 0.7233], ["Ba", 0.4045, 0.321, 0.6441], ["O", 0.3045, 0.114, 0.7246], ["N", 0.1679, 0.5781, 0.794], ["N", 0.8505, 0.8897, 0.7818], ["N", 0.8325, 0.2068, 0.9637], ["Y", 0.9778, 0.1593, 0.8661], ["O", 0.01, 0.5216, 0.9666], ["Y", 0.6997, 0.3414, 0.763], ["N", 0.6336, 0.7793, 0.7229], ["O", 0.3531, 0.7508, 0.8522], ["Y", 0.3585, 0.9339, 0.94]]}, "definitions": "The barrier for holes is the channel's valence edge less the insulator's, and that for electrons is the insulator's conduction edge less the channel's. By our own rule, the glass's valence edge passes over one filled level for every 20 anions, which in oxides usually puts it 0.2 to 0.7 eV under the highest, and with nitrogen can put it further. Its conduction edge passes over up to as many empty levels that are spread over fewer than ten atoms.", "run_times": ["r²SCAN and HSE06 on the channel's crystal (8 atoms): 8 s on 16 vCPUs (Intel Xeon).", "melt, quench and vibrations of the glass with PET-MAD, 6 runs (95 atoms): 1,843 to 1,919 s each on 4 vCPUs (AMD EPYC).", "r²SCAN relaxation of the glass in the DFT code, 6 runs (95 atoms): 314 to 1,326 s each on 16 vCPUs (Intel Xeon).", "levels of the glass in the DFT code, once with HSE06 and twice with dielectric-dependent PBE0, 6 runs (95 atoms): 331 to 660 s each on 16 vCPUs (Intel Xeon).", "melt and quench of the insulator on the channel with PET-MAD, 10 runs (269 atoms): 555 to 1,448 s each on 16 vCPUs (AMD EPYC, Intel Xeon).", "r²SCAN relaxation of the stack in the DFT code, 10 runs (365 atoms): 261 to 957 s each on 16 vCPUs (Intel Xeon)."]}